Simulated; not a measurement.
{"formula": "Cs6CdO4", "space_group": "P6_3mc", "property": "orbital make-up of the electronic states", "method": {"name": "r²SCAN+rVV10, with Löwdin's projections of the states", "program": "our DFT code", "known_error": "In our tests on 61 crystals, our DFT code and VASP agreed within 0.05 eV on a centre and 1 point on a share nine times in ten, but another choice of orbitals often changes a share by 10 to 60% of itself, and typically moves a centre by 0.1 eV, or by 0.3 for an early metal's d and 0.7 for a metal's p."}, "notes": ["Our DFT code projects the states on free atoms' orbitals, made orthogonal by Löwdin's method, and our own script averages over energy, so counts and shares are approximate.", "A shell's centre is the mean energy of the middle 80% of its filled states, over all its element's atoms, and its marks are the means around their 10% and 90% points. Its count includes its share of the bonds, so a formally empty shell has one too.", "What a shell has below the lowest energy that is counted, as in the 2s bands of N, O and F, is left out, so its count can be short.", "In our tests against measurement (in arXiv:1505.05245 and arXiv:2007.11150), r²SCAN put the d states of Zn and Cd 1.6 to 3.2 eV too high.", "Energies are from the valence-band top, and states are counted down to −12 eV, or −17 for Cs 5p and Cd 4d. A shell may have gaps between its marks, so its centre is a mean and needn't be a level. Weight in a distant band can pull a mark far out, and the centre too.", "The shares of the highest filled and the lowest empty state are means over any states that are degenerate with them. Those within 0.3 eV can differ, since a flatter band nearby can outweigh that state.", "The empty d shell of Cs isn't projected on, so the other atoms' shares take in part of that weight.", "These states are calculated without spin–orbit coupling, which would split Cs 5p.", "The remaining notes are on the crystal's structure and ground state.", "The gap of an oxide of Zn, Cd, In or tetravalent Sn in r²SCAN+rVV10 is often half the real one."], "caution": "Some of these results are doubtful; see the notes after them.", "structure": {"cell": {"a": 9.587, "c": 7.066}, "sites": [["Cs", "6c", 0.139, 0.861, 0], ["Cs", "6c", 0.4601, 0.5399, 0.3397], ["Cd", "2b", "1/3", "2/3", 0.7392], ["O", "2b", "1/3", "2/3", 0.0492], ["O", "6c", 0.2026, 0.7974, 0.6346]], "relaxed_in": "r²SCAN+rVV10", "starting_structure": "a calculated one from the Alexandria database"}, "values": {"filled_shells": {"Cs 5p": {"electrons_per_atom": 5.9, "centre_eV": -8.5, "lower_mark_eV": -9.6, "upper_mark_eV": -7.5}, "Cd 4d": {"electrons_per_atom": 10.0, "centre_eV": -6.5, "lower_mark_eV": -6.8, "upper_mark_eV": -6.3}, "O 2p": {"electrons_per_atom": 5.4, "centre_eV": -0.53, "lower_mark_eV": -2.0, "upper_mark_eV": -0.1}}, "shares_within_0.3_eV_of_the_valence_band_top_percent": {"O 2p": 90, "Cd 4d": 2, "the rest": 8}, "shares_within_0.3_eV_of_the_conduction_band_bottom_percent": {"O 2p": 5, "the rest": 95}, "shares_of_the_highest_filled_state_percent": {"O 2p": 92, "Cd 4d": 1, "the rest": 7}, "shares_of_the_lowest_empty_state_percent": {"O 2p": 2, "the rest": 98}}, "ground_state": {"method": "r²SCAN+rVV10", "program": "our DFT code", "energy_above_hull_meV_per_atom": 2, "magnetic_order": "none"}, "notes_on_the_results": {"notes": ["The highest energy at which Cs 5p holds most of the states is −7.19 eV, and the next band begins 0.60 eV above that.", "The rest of the states lies in shells that aren't named, such as most elements' outer s, or in no orbital, as between the atoms. At the conduction-band bottom it is so large that the named shells are a poor description. Most metals' empty p shells aren't projected on, so their neighbours' counts and shares take in part of that weight."]}, "run_times": {"this_property": ["Our DFT code, r²SCAN+rVV10 single point with density of states (22 atoms, 36 k-points, 392-point k-mesh for the density of states): 66 s on 16 vCPUs (Intel Xeon)."]}}